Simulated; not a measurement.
{"formula": "PbN2Br2", "space_group": "C2/m", "property": "band gap", "method": {"name": "HSE06, without phonons or spin–orbit coupling, but for the values that name the coupling", "program": "dft", "known_error": "In our tests on ten halides of Tl or Pb, HSE06 without spin–orbit coupling missed the measured gap by 0.3 eV on average, either way."}, "notes": ["HSE06's band edges were sought on its k-mesh, at points where the ground state's bands lie at or near their edges, and where its own levels pointed to a narrower gap. So a place that symmetry doesn't fix is usually taken from those bands, and is only rough.", "The change that spin–orbit coupling makes to the gap is from HSE06 made self-consistent with it.", "In our tests on five halides of Tl or Pb, HSE06's gap with the coupling was 0.4 to 1.0 eV narrower than the measured one.", "Coordinates of k are in the reciprocal axes of the conventional cell."], "structure": {"cell": {"a": 7.557, "b": 4.396, "c": 9.453, "beta": 99.32}, "sites": [["Pb", "2a", 0, 0, 0], ["N", "4i", 0.0579, 0, 0.472], ["Br", "4i", 0.3707, 0, 0.1806]], "relaxed_in": "r²SCAN+rVV10", "starting_structure": "a calculated one from the Alexandria database"}, "values": {"band_gap_eV": 3.65, "gap_type": "indirect", "valence_top_at": "near k = (0.02, 0.64, −0.5)", "conduction_bottom_at": "zone-boundary point k = (0, 0, 0.5)", "least_direct_gap_eV": 4.01, "least_direct_gap_at": "zone-boundary point k = (0, 0, 0.5)", "band_gap_with_spin_orbit_eV": 3.09, "least_direct_gap_with_spin_orbit_eV": 3.42}, "ground_state": {"method": "r²SCAN+rVV10", "program": "dft", "energy_above_hull_meV_per_atom": 37, "band_gap_eV": 3.15, "band_gap_with_spin_orbit_eV": 2.61, "magnetic_order": "none"}, "run_times": {"this_property": ["HSE06 single point with band energies, 2 runs (5 atoms): 14 s (30 k-points, bands at 3 k-points) and 16 s (36 k-points, bands at 6 k-points) on 16 vCPUs (Intel Xeon).", "HSE06+SOC single point with band energies (5 atoms, 30 k-points, bands at 3 k-points): 30 s on 16 vCPUs (Intel Xeon).", "Together these used 16 vCPU-minutes."]}}